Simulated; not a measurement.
{"formula": "Ti2WGe6", "space_group": "C222", "property": "Bader charges", "method": {"name": "r²SCAN, with Bader's analysis of the density", "program": "our DFT code", "known_error": "In our tests on over 100 crystals, our DFT code's and VASP's mean charges of an element differed by 0.01 e in the median, and by about 0.3 e at most, in perchlorates, where our DFT code's match a calculation with all the electrons."}, "notes": ["Sites are numbered by element in the order of the structure's list, and are given only where an element's atoms differ by 0.05 e or more.", "A Bader charge is not an oxidation state: in a salt it's usually smaller, and in an alloy it also counts how the atoms share the space.", "Our own script averages the atoms' charges, and gives any maximum of the density on a bond between two like atoms of a non-metal or metalloid to those atoms.", "Electrons between the atoms, as in an electride, count as an atom's unless the density has a maximum there.", "The values leave out spin–orbit coupling."], "values": {"mean_charges_e": {"Ti": 1.28, "W": 0.35, "Ge": -0.49}, "charges_of_unlike_sites_e": {"Ge1": -0.43, "Ge2": -0.51}, "mean_basin_volumes_Å3": {"Ti": 10.4, "W": 16.9, "Ge": 16.9}}, "structure": {"cell": {"a": 4.891, "b": 8.484, "c": 6.7}, "sites": [["Ti", "4k", 0.25, 0.25, 0.6671], ["W", "2a", 0, 0, 0], ["Ge", "4g", 0, 0.3314, 0], ["Ge", "8l", 0.242, 0.4179, 0.3324]], "relaxed_in": "r²SCAN", "starting_structure": "a calculated one, made by putting other elements into a structure from the Materials Project or the Crystallography Open Database and relaxing it with the learned potential PET-OMat"}, "ground_state": {"method": "r²SCAN", "program": "our DFT code", "energy_above_hull_meV_per_atom": 74, "magnetic_order": "none"}, "run_times": {"this_property": ["Our DFT code, r²SCAN single point with Bader charges (9 atoms, 600 k-points): 53 s on 4 vCPUs (AMD EPYC)."]}}